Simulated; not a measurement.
{"formula": "Li2SO4", "space_group": "P2_1/c", "property": "relaxed structure and formation energy", "method": {"name": "r²SCAN", "program": "dft", "known_error": "On oxides and halides in our tests, it missed measured formation enthalpies by 0.07 eV per atom and volumes by 1% on average. Its competing phases and elements may have used any of our builds. Put on one zero, their energies agreed within 0.13 meV per atom in nine of ten, but about one magnetic run in fifty ended in another state."}, "notes": ["A learned potential took the relaxation's first steps, and DFT finished it. No distortion of lower symmetry was looked for, except any that an order of spins or orbitals brings, so the crystal may be unstable against one.", "The hull is built from a list of measured and predicted phases of these elements, in the same method. Most of those were relaxed by a learned potential and then loosely by DFT, which in a few left the potential's cell as it was.", "A label such as Li1 counts that element's sites, in the structure's order.", "The formation energy is relative to bcc Li, orthorhombic S₈ and O₂ molecules.", "The gap in r²SCAN is typically 20 to 30% too narrow, by our tests."], "structure": {"cell": {"a": 8.441, "b": 4.949, "c": 8.208, "beta": 107.82}, "sites": [["Li", "4e", 0.1199, 0.0708, 0.2998], ["Li", "4e", 0.3713, 0.0762, 0.0621], ["S", "4e", 0.248, 0.5649, 0.1866], ["O", "4e", 0.1003, 0.0521, 0.7224], ["O", "4e", 0.2247, 0.6409, 0.6577], ["O", "4e", 0.2718, 0.0646, 0.5335], ["O", "4e", 0.3948, 0.5089, 0.3361]], "relaxed_in": "r²SCAN", "before_relaxation": {"source": "a measured one from the Crystallography Open Database", "space_group": "P2_1/c", "cell": {"a": 8.45, "b": 4.95, "c": 8.21, "beta": 107.5}, "sites": [["Li", "4e", 0.1185, 0.0689, 0.3007], ["Li", "4e", 0.3713, 0.0776, 0.0643], ["S", "4e", 0.2483, 0.5642, 0.1889], ["O", "4e", 0.1021, 0.0509, 0.725], ["O", "4e", 0.2257, 0.6427, 0.662], ["O", "4e", 0.2709, 0.0656, 0.5366], ["O", "4e", 0.3951, 0.5065, 0.3366]]}}, "values": {"formation_energy_eV_per_atom": -2.043, "energy_above_hull_meV_per_atom": 0, "cohesive_energy_eV_per_atom": 4.54, "band_gap_eV": 6.93, "gap_is_direct": false, "least_direct_gap_eV": 6.95, "density_g_per_cm3": 2.24, "volume_Å3_per_atom": 11.66, "magnetic_order": "none", "dimensions_of_bonding": 3, "is_polar": false, "nearest_neighbours_Å": {"S–O": 1.48, "Li–O": 1.91}, "neighbours": {"Li1 and Li2": "4 O at 1.91 to 1.97 Å [LiO₄, with angles of 89 to 124°]", "S": "4 O at 1.48 Å", "O1, O2, O3 and O4": "1 S at 1.48 Å and 2 Li at 1.91 to 1.97 Å"}, "shortest_distances_of_other_pairs_Å": {"Li–Li": 2.77}, "lowest_mixture_of_other_formulas": [{"formula": "Li6O(SO4)2", "space_group": "Fm-3m", "share_of_atoms": 0.607, "formation_energy_eV_per_atom": -1.986, "structure_is_by_analogy": true}, {"formula": "Li2S2O7", "space_group": "Pnma", "share_of_atoms": 0.393, "formation_energy_eV_per_atom": -1.769, "structure_is_from": "the Materials Project"}], "energy_above_that_mixture_meV_per_atom": -142}, "measured": ["Measured at an unlisted temperature: a = 8.450 Å, b = 4.950 Å, c = 8.210 Å and β = 107.50° (Alcock et al., Acta Crystallographica B 29, 360, 1973; COD 2106816). The relaxed volume is 0.3% smaller. In the measured cell, the relaxed fractional coordinates put every atom within 0.04 Å of its measured place.", "The measured enthalpy of formation is −2.127 eV per atom, at 298 K, taken here to be of the form with space group P2_1/c (quoted by Wikipedia).", "The measured heat capacity is 16.8 J/(K·mol of atoms), at 298 K (quoted by the CRC Handbook of Chemistry and Physics, 2000).", "The measured standard entropy is 16.44 J/(K·mol of atoms), at 298 K (quoted by the CRC Handbook of Chemistry and Physics, 2000).", "The measured quadrupole coupling of its S atoms is 0.877 ± 0.05 MHz, for ³³S, by solid-state NMR (quoted by Gerothanassis and Kridvin, Molecules, 2024).", "The measured asymmetry of the field gradient of its S atoms is 0.91, by solid-state NMR (quoted by Gerothanassis and Kridvin, Molecules, 2024).", "A measured enthalpy of formation is usually for about 298 K, and from the elements in their standard states. It includes zero-point motion and the heat that the compound and its elements take up from 0 K, which a calculated formation energy leaves out.", "Measured: density 2.22 g/cm³ (given as specific gravity).", "Measured: density 2.22 g/cm³ (298 K).", "Measured: density 2.22 g/cm³ (monoclinic).", "Measured: formation enthalpy -1434 kJ/mol (298 K).", "Measured: formation enthalpy -343.33 kcal/mol (β).", "Measured: volume 11.70 Å³/atom (diffraction)."], "notes_on_the_results": {"notes": ["Through its 4 O, Li1 shares corners with 4 Li (Li–O–Li 103 to 113°) and 4 S. Through its 4 O, Li2 shares an edge with 1 Li, and corners with 2 Li (Li–O–Li 103 to 113°) and 4 S. Through its 4 O, S shares corners with 8 Li.", "Only estimates put some other structures of this formula higher, so one may still be lower. They rest partly on a stored DFT result in the DFT code's r²SCAN+rVV10, shifted by a fit to the scale of the DFT code's r²SCAN, and partly on a structure that a learned potential relaxed, and DFT didn't. The nearest are in space groups Cmcm and Fddd, and are estimated to lie about 35 and 40 meV per atom higher.", "The relaxed crystal is itself among the listed phases, one from the Materials Project, and the Materials Project or the COD lists a sample in its space group.", "No moments survive from a start with parallel spins.", "The band gap is indirect, from the zone-boundary point k = (0.5, 0, 0) to Γ. The least direct gap lies at Γ. Here k is in the reciprocal axes of the conventional cell."]}, "run_times": {"relaxation_and_ground_state": ["r²SCAN single point, 2 runs (28 atoms): 7 s (32 k-points, spin-polarised) and 11 s (120 k-points) on 16 vCPUs (AMD EPYC).", "r²SCAN relaxation (28 atoms, 32 k-points, 5 steps): 9 s on 16 vCPUs (AMD EPYC).", "r²SCAN single point with band energies, 3 runs (28 atoms, 32 k-points): from 7 s (bands at 24 k-points) to 12 s (bands at 89 k-points) on 16 vCPUs (AMD EPYC), summing to 29 s.", "Together these used 15 vCPU-minutes."]}}